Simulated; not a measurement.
{"formula": "CaYCu", "space_group": "I4mm", "property": "plasma frequency and Fermi velocity", "method": {"name": "r²SCAN", "program": "The DFT code and BoltzTraP2 26.3.1", "known_error": "In our tests on 28 metals, its plasma frequencies missed the measured ones by 13% in the median and were mostly too high, most of all in the magnets Fe and FeSn, at 1.7 and 2.6 times the measured."}, "notes": ["BoltzTraP2 interpolated the bands from 244 irreducible k-points. The sums over the Fermi surface are at 300 K, without spin–orbit coupling. The plasma frequency is Drude's, unscreened. All electrons are taken to have one mean free path λ, which isn't calculated. Correlations that make electrons heavier are left out.", "These are the figures of the magnetic order that is given, and can change much with that order."], "caution": "The crystal's structure or ground state is in some doubt; see the notes after the results.", "values": {"plasma_frequency_eV": 3.61, "rms_fermi_velocity_1e5_m_per_s": 4.37, "resistivity_times_mean_free_path_1e-16_ohm_m2": 18.0, "lowest_plasma_frequency_eV": 3.56, "highest_plasma_frequency_eV": 3.71, "resistivity_times_mean_free_path_along_best_axis_1e-16_ohm_m2": 17.9, "resistivity_times_mean_free_path_along_worst_axis_1e-16_ohm_m2": 18.2, "spin_polarisation_of_current_percent": 8}, "structure": {"cell": {"a": 3.529, "c": 12.957}, "sites": [["Ca", "2a", 0, 0, 0], ["Y", "2a", 0, 0, 0.2623], ["Cu", "2a", 0, 0, 0.648]], "relaxed_in": "r²SCAN", "starting_structure": "a calculated one from the Alexandria database"}, "ground_state": {"method": "r²SCAN", "program": "dft", "energy_above_hull_meV_per_atom": 107, "magnetic_order": "ferromagnetic", "kind_of_order_is_decided_in_this_method": false}, "notes_on_the_results": {"notes": ["The plasma frequency is 3.56 eV in the ab plane and 3.71 along c, with a root mean square of 3.61.", "The resistivity times λ is 17.9 × 10⁻¹⁶ Ω m² in the ab plane and 18.2 along c, with a harmonic mean of 18.0.", "The mean plasma frequency is 2.65 eV for the majority spin and 2.45 eV for the minority spin, which add in squares. In these sums the two spins have 0.40 and 0.30 states per eV and atom, with root-mean-square velocities of 4.23 and 4.56 × 10⁵ m/s. With one relaxation time, the current's spin polarisation is 8%, in favour of the majority spin.", "The remaining notes are on the crystal's structure and ground state.", "The magnetic order is undecided, since the lowest states are too close to rank with confidence. DFT often gives a metal weak moments that the real one lacks, so this one's may not be real."]}, "run_times": {"this_property": ["r²SCAN single point with band energies (3 atoms, 2,700 k-points, bands at 108 k-points, spin-polarised): 87 s on 4 vCPUs (Intel Xeon).", "r²SCAN single point with band energies, 2 runs (3 atoms, 2,700 k-points, spin-polarised): 25 s (bands at 244 k-points) and 28 s (bands at 320 k-points) on 16 vCPUs (Intel Xeon).", "BoltzTraP2, band interpolation and Boltzmann transport, 2 runs (3 atoms, 4 bands): 7 s (108 irreducible k-points) and 8 s (244 irreducible k-points) on 4 vCPUs (Intel Xeon).", "Together these used 21 vCPU-minutes."]}}